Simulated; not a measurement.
{"formula": "Ba2ZrTiN4", "space_group": "P4mm", "property": "Raman spectrum", "method": {"name": "harmonic modes at Γ, from force constants, Born charges and Raman tensors by perturbation theory in r²SCAN, with Placzek's formula for a powder's areas at 532 nm and 300 K, off resonance", "program": "The DFT code, with our own scripts for the modes, their symmetries and their areas", "known_error": "In our tests on 40 insulators, half of 110 measured Raman lines were met within 1.4%, and nine in ten within 7%; the line of largest area was the one that is measured strongest in 8 of 10 crystals (whose spectra we took from memory), and no efficiency was set against a measured one."}, "notes": ["Strongest means of largest area. Widths aren't calculated, and a narrow line may stand taller.", "Only a few kinds of bond are examined in naming a mode's motion, so it may also stretch others.", "Stability away from Γ wasn't calculated.", "The remaining notes are on the crystal's structure and ground state.", "The gap in r²SCAN is typically 20 to 30% too narrow, by our tests."], "caution": "Some of these results are doubtful; see the notes after them.", "values": {"lines_allowed_by_symmetry": 14, "strongest_line_cm-1": 779, "strongest_line_percent_of_area": 20, "strongest_line_efficiency_1e-9_per_cm_per_sr": 880, "total_efficiency_1e-9_per_cm_per_sr": 4500, "lines": [{"frequency_cm-1": 79, "symmetry": "E", "area_percent_of_strongest": 25, "kinetic_energy_and_motion": "Ba 95%"}, {"frequency_cm-1": 98, "symmetry": "E", "area_percent_of_strongest": 3, "kinetic_energy_and_motion": "Ba 43%, Zr 34%, N 17%"}, {"frequency_cm-1": 114, "symmetry": "A1", "area_percent_of_strongest": 26, "kinetic_energy_and_motion": "Ba 78%"}, {"frequency_cm-1": 120, "symmetry": "A1", "area_percent_of_strongest": 17, "kinetic_energy_and_motion": "Ba 63%, N 15%, Zr 15%"}, {"frequency_cm-1": 195, "symmetry": "E", "area_percent_of_strongest": 4, "kinetic_energy_and_motion": "N 74%, Ti 21%"}, {"frequency_cm-1": 238, "symmetry": "E", "area_percent_of_strongest": 81, "kinetic_energy_and_motion": "N 67%, Zr 19%"}, {"frequency_cm-1": 267, "symmetry": "A1", "area_percent_of_strongest": 50, "kinetic_energy_and_motion": "Ti 44%, Zr 37%, N 19%"}, {"frequency_cm-1": 327, "symmetry": "E", "area_percent_of_strongest": 69, "kinetic_energy_and_motion": "N 52%, Ti 43%"}, {"frequency_cm-1": 328, "symmetry": "B1", "area_percent_of_strongest": 50, "kinetic_energy_and_motion": "N 100%"}, {"frequency_cm-1": 357, "symmetry": "E", "area_percent_of_strongest": 26, "kinetic_energy_and_motion": "N 79%, Zr 18%; stretches Ti–N"}, {"frequency_cm-1": 513, "symmetry": "A1", "area_percent_of_strongest": 4, "kinetic_energy_and_motion": "N 78%"}, {"frequency_cm-1": 596, "symmetry": "E", "area_percent_of_strongest": 54, "kinetic_energy_and_motion": "N 98%"}, {"frequency_cm-1": 627, "symmetry": "A1", "area_percent_of_strongest": 1, "kinetic_energy_and_motion": "N 88%"}, {"frequency_cm-1": 779, "symmetry": "A1", "area_percent_of_strongest": 100, "kinetic_energy_and_motion": "N 79%, Ti 19%; stretches Ti–N"}], "optical_modes_by_where_symmetry_allows_them": {"Raman": "B1", "Raman and infrared": "6A1 + 7E"}, "mean_electronic_permittivity": 7.16}, "structure": {"cell": {"a": 4.066, "c": 8.283}, "sites": [["Ba", "1a", 0, 0, 0], ["Ba", "1b", 0.5, 0.5, 0.3191], ["Zr", "1a", 0, 0, 0.5948], ["Ti", "1b", 0.5, 0.5, 0.7635], ["N", "1a", 0, 0, 0.3531], ["N", "1b", 0.5, 0.5, 0.9816], ["N", "2c", 0.5, 0, 0.6924]], "relaxed_in": "r²SCAN", "starting_structure": "a calculated one from the Open Quantum Materials Database"}, "ground_state": {"method": "r²SCAN", "program": "dft", "energy_above_hull_meV_per_atom": 8, "magnetic_order": "none"}, "notes_on_the_results": {"notes": ["The line at 238 cm⁻¹ is 81% as strong as the strongest, so a small error could make them change places.", "In the vibration at 779 cm⁻¹, with the largest move of an atom taken as 0.1 Å, the first-order changes of length include −0.01 to +0.13 Å for Ti–N (1.81 to 2.12 Å long, and changing most at 1.81), 0.00 to +0.05 Å for Zr–N (2.00 to 2.19 Å long, and changing most at 2.00) and −0.10 to 0.00 Å for Ba–N (2.80 to 3.26 Å long, and changing most at 2.80).", "For the three strongest lines, the sites with at least 15% of the kinetic energy are: N2 (68%) and Ti (19%) in the A1 line at 779 cm⁻¹; N1 (31%), N2 (29%) and Zr (19%) in the E line at 238 cm⁻¹; N2 (51%) and Ti (43%) in the E line at 327 cm⁻¹. An element's sites are numbered in the structure's order.", "With a least direct gap of only 1.19 eV in r²SCAN, the Raman strengths are rough, and in our test a gap of 1.2 eV gave ZnO the wrong strongest line. They grow fast as a gap narrows, so any error in the gap shows in them, and a laser of 2.33 eV that is near the real gap, or above it, gives other strengths, by resonance.", "Polar modes are given at their transverse frequencies, with only the Raman area that is scattered within about 15 cm⁻¹ of those. Their longitudinal and oblique waves scatter at other frequencies, up to 820 cm⁻¹, and are left out of the lines, the total and the shares."]}, "run_times": {"this_property": ["r²SCAN DFPT Γ-point phonons, permittivity and Born charges with their ground state (8 atoms, 192 k-points, further k-points of its own for the field's response): 37 s on 16 vCPUs (Intel Xeon).", "r²SCAN DFPT Raman tensors and χ⁽²⁾ with their ground state (8 atoms, 108 k-points, 500-point k-mesh for the density and further k-points of its own for the field's response): 48 s on 16 vCPUs (AMD EPYC).", "Together these used 23 vCPU-minutes."]}}